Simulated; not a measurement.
{"formula": "RbBrO3", "space_group": "R3m", "property": "Raman spectrum", "method": {"name": "harmonic modes at Γ, from force constants, Born charges and Raman tensors by perturbation theory in r²SCAN, with Placzek's formula for a powder's areas at 532 nm and 300 K, off resonance", "program": "The DFT code, with our own scripts for the modes, their symmetries and their areas", "known_error": "In our tests on 40 insulators, half of 110 measured Raman lines were met within 1.4%, and nine in ten within 7%; the line of largest area was the one that is measured strongest in 8 of 10 crystals (whose spectra we took from memory), and no efficiency was set against a measured one."}, "notes": ["Strongest means of largest area. Widths aren't calculated, and a narrow line may stand taller.", "Only a few kinds of bond are examined in naming a mode's motion, so it may also stretch others.", "Stability away from Γ wasn't calculated.", "The remaining notes are on the crystal's structure and ground state.", "The gap in r²SCAN is typically 20 to 30% too narrow, by our tests."], "caution": "The crystal's structure or ground state is in some doubt; see the notes after the results.", "structure": {"cell": {"a": 6.204, "c": 8.099}, "sites": [["Rb", "3a", 0, 0, 0], ["Br", "3a", 0, 0, 0.4731], ["O", "9b", 0.1409, 0.8591, 0.3877]], "relaxed_in": "r²SCAN", "starting_structure": "a calculated one from the Materials Project"}, "values": {"lines_allowed_by_symmetry": 7, "strongest_line_cm-1": 801, "strongest_line_percent_of_area": 49, "strongest_line_efficiency_1e-9_per_cm_per_sr": 340, "total_efficiency_1e-9_per_cm_per_sr": 710, "lines": [{"frequency_cm-1": 76, "symmetry": "A1", "area_percent_of_strongest": "<1", "kinetic_energy_and_motion": "Rb 60%, Br 25%, O 15%"}, {"frequency_cm-1": 92, "symmetry": "E", "area_percent_of_strongest": 2, "kinetic_energy_and_motion": "Rb 60%, Br 24%, O 16%"}, {"frequency_cm-1": 157, "symmetry": "E", "area_percent_of_strongest": 23, "kinetic_energy_and_motion": "O 93%; turns BrO₃ groups"}, {"frequency_cm-1": 350, "symmetry": "E", "area_percent_of_strongest": 15, "kinetic_energy_and_motion": "O 89%; bends BrO₃ groups"}, {"frequency_cm-1": 415, "symmetry": "A1", "area_percent_of_strongest": 2, "kinetic_energy_and_motion": "O 74%, Br 26%; bends BrO₃ groups"}, {"frequency_cm-1": 770, "symmetry": "E", "area_percent_of_strongest": 64, "kinetic_energy_and_motion": "O 80%, Br 20%; stretches Br–O antisymmetrically"}, {"frequency_cm-1": 801, "symmetry": "A1", "area_percent_of_strongest": 100, "kinetic_energy_and_motion": "O 89%; stretches Br–O symmetrically"}], "optical_modes_by_where_symmetry_allows_them": {"Raman and infrared": "3A1 + 4E", "neither Raman nor infrared": "A2"}, "mean_electronic_permittivity": 2.73}, "ground_state": {"method": "r²SCAN", "program": "dft", "energy_above_hull_meV_per_atom": 134, "magnetic_order": "none"}, "notes_on_the_results": {"notes": ["In the vibration at 801 cm⁻¹, with the largest move of an atom taken as 0.1 Å, the first-order changes of length include +0.11 Å for Br–O (1.66 Å long) and −0.03 to 0.00 Å for Rb–O (3.06 to 3.49 Å long, and changing most at 3.06).", "Polar modes are given at their transverse frequencies, with only the Raman area that is scattered within about 15 cm⁻¹ of those. Their longitudinal and oblique waves scatter at other frequencies, up to 836 cm⁻¹, and are left out of the lines, the total and the shares.", "The remaining notes are on the crystal's structure and ground state.", "Learned potentials relaxed some other structures of this formula and put them higher, and DFT didn't calculate them, so one may still be lower."]}, "run_times": {"this_property": ["r²SCAN DFPT Γ-point phonons, permittivity and Born charges with their ground state (5 atoms, 108 k-points, further k-points of its own for the field's response): 31 s on 4 vCPUs (Intel Xeon).", "r²SCAN DFPT Raman tensors and χ⁽²⁾ with their ground state (5 atoms, 4×4×4 k-mesh, 5×5×5 k-mesh for the density and further k-points of its own for the field's response): 11 s on 16 vCPUs (AMD EPYC).", "Together these used 5.0 vCPU-minutes."]}}